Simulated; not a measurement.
{"formula": "NiPd4", "space_group": "I4/mmm", "property": "plasma frequency and Fermi velocity", "method": {"name": "r²SCAN", "program": "The DFT code and BoltzTraP2 26.3.1", "known_error": "In our tests on 28 metals, its plasma frequencies missed the measured ones by 13% in the median and were mostly too high, most of all in the magnets Fe and FeSn, at 1.7 and 2.6 times the measured."}, "notes": ["BoltzTraP2 interpolated the bands from 684 irreducible k-points. The sums over the Fermi surface are at 300 K, without spin–orbit coupling. The plasma frequency is Drude's, unscreened. All electrons are taken to have one mean free path λ, which isn't calculated. Correlations that make electrons heavier are left out.", "These are the figures of the magnetic order that is given, and can change much with that order.", "The remaining notes are on the crystal's structure and ground state.", "r²SCAN can give a metal moments that are too large, or that the real one lacks, and can choose the wrong order."], "values": {"plasma_frequency_eV": 6.17, "rms_fermi_velocity_1e5_m_per_s": 4.77, "resistivity_times_mean_free_path_1e-16_ohm_m2": 7.68, "lowest_plasma_frequency_eV": 5.42, "highest_plasma_frequency_eV": 6.51, "resistivity_times_mean_free_path_along_best_axis_1e-16_ohm_m2": 6.63, "resistivity_times_mean_free_path_along_worst_axis_1e-16_ohm_m2": 11.3, "spin_polarisation_of_current_percent": 15}, "structure": {"cell": {"a": 2.746, "c": 18.782}, "sites": [["Ni", "2a", 0, 0, 0], ["Pd", "4e", 0, 0, 0.1968], ["Pd", "4e", 0, 0, 0.4103]], "relaxed_in": "r²SCAN", "starting_structure": "a calculated one from the Alexandria database"}, "ground_state": {"method": "r²SCAN", "program": "dft", "energy_above_hull_meV_per_atom": 2, "magnetic_order": "ferromagnetic"}, "notes_on_the_results": {"notes": ["The plasma frequency is 6.51 eV in the ab plane and 5.42 along c, with a root mean square of 6.17.", "The resistivity times λ is 6.63 × 10⁻¹⁶ Ω m² in the ab plane and 11.3 along c, with a harmonic mean of 7.68.", "The mean plasma frequency is 4.68 eV for the majority spin and 4.01 eV for the minority spin, which add in squares. In these sums the two spins have 0.17 and 0.74 states per eV and atom, with root-mean-square velocities of 8.41 and 3.44 × 10⁵ m/s. With one relaxation time, the current's spin polarisation is 15%, in favour of the majority spin."]}, "run_times": {"this_property": ["r²SCAN single point with band energies (5 atoms, 1,600 k-points, bands at 119 k-points, spin-polarised): 26 s on 4 vCPUs (AMD EPYC).", "r²SCAN single point with band energies, 4 runs (5 atoms, 1,600 k-points, spin-polarised): from 13 s (bands at 273 k-points) to 17 s (bands at 684 k-points) on 16 vCPUs (AMD EPYC), summing to 59 s.", "BoltzTraP2, band interpolation and Boltzmann transport, 3 runs (5 atoms): from 45 s (22 bands, 684 irreducible k-points) to 62 s (23 bands, 119 irreducible k-points) on 4 vCPUs (AMD EPYC), summing to 2.8 min.", "Together these used 28 vCPU-minutes."]}}